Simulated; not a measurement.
{"formula": "Na3Cr3TaSe8", "space_group": "R-3m", "property": "magnetic ground state among collinear orders", "method": {"name": "r²SCAN", "program": "dft", "known_error": "On metals of V to Ni other than oxides and halides in our tests, it told rightly whether a magnet has a net moment or is an antiferromagnet in 82 of 96, made strong magnets' net moments 14% too large on average, and gave moments to 13 of 22 that have no magnetic order. Its competing phases and elements may have used any of our builds. Put on one zero, their energies agreed within 0.13 meV per atom in nine of ten, but about one magnetic run in fifty ended in another state."}, "notes": ["The moments are spins alone, and a site's is that within a sphere whose radius is about 0.4 of its atom's shortest bond.", "A label such as Se1 counts that element's sites, in the structure's order.", "The values with spin–orbit coupling rest on a further run, with no atom moved and the spins started along c. All the others leave it out.", "The polarisation is averaged over about 0.1 eV.", "Without a U, r²SCAN can turn an insulating sulfide or selenide with moments into a metal, as r²SCAN did GaV₄S₈ in our tests, though most such metals had no gap in HSE06 either.", "r²SCAN can give a metal moments that are too large, or that the real one lacks, and can choose the wrong order."], "caution": "Some of these results are doubtful; see the notes after them.", "structure": {"cell": {"a": 7.484, "c": 20.628}, "sites": [["Na", "9d", 0.5, 0, 0.5], ["Cr", "9e", 0.5, 0, 0], ["Ta", "3a", 0, 0, 0], ["Se", "6c", 0, 0, 0.2656], ["Se", "18h", 0.1646, 0.8354, 0.5979]], "relaxed_in": "r²SCAN", "starting_structure": "a calculated one from the Alexandria database"}, "values": {"magnetic_order": "ferromagnetic", "kind_of_order_is_decided_in_this_method": false, "net_moment_μB_per_formula_unit": 10.0, "magnetisation_T": 0.35, "site_moments_μB": {"Cr": 3.06, "Ta": 0.48, "Se1": -0.09, "Se2": -0.07}, "spin_polarisation_at_fermi_level_percent": 100, "whole_band_gap_of_the_insulating_spin_eV": 1.39, "with_spin_orbit": {"sizes_of_spin_moments_μB": {"Cr": 3.06, "Ta": 0.46}, "net_spin_moment_μB_per_formula_unit": 9.97}, "without_it_on_the_same_k_points": {"sizes_of_spin_moments_μB": {"Cr": 3.06, "Ta": 0.48}, "net_spin_moment_μB_per_formula_unit": 10.0}, "list_of_orders": [{"order": "spins opposed in none of the Cr–Cr pairs at 3.74 Å and all at 7.21 Å", "energy_meV_per_magnetic_atom": -0.1}, {"order": "parallel spins", "energy_meV_per_magnetic_atom": 0}, {"order": "spins opposed in 2/3 of the Cr–Cr pairs at 3.74 Å and 1/3 at 7.21 Å (0.2 μB on Ta)", "energy_meV_per_magnetic_atom": 29}, {"order": "spins opposed in 2/3 of the Cr–Cr pairs at 3.74 Å and 2/3 at 7.21 Å (0.2 μB on Ta)", "energy_meV_per_magnetic_atom": 29}]}, "ground_state": {"method": "r²SCAN", "program": "dft", "energy_above_hull_meV_per_atom": 40}, "notes_on_the_results": {"notes": ["By their coarse meshes of k-points, the list's energies can be several meV off.", "The magnetic order is undecided, since the lowest states are too close to rank with confidence. One of them has opposed spins and no net moment, and the values are for another.", "This is the lowest state found from 16 collinear starts. The list's distances and energies, per Cr or Ta atom, are from rougher runs with fewer k-points, on the structure relaxed from parallel spins. With the full k-points, and relaxed only where that promised a gain, the best other state lies 0.3 meV per Cr or Ta atom higher. The list leaves out further states, from +33 up.", "The Ta ions lie on a symmetry axis and, by a rough count from the net moment, may have their d level partly filled, and no run started from a Jahn–Teller distortion that alternates from ion to ion. So r²SCAN could have missed a gap that needs such a distortion, or an order of the orbitals or charges.", "The ground state's Fermi level lies about 0.4 eV above a gap of about 0.6 eV, with 1 electron between them for every 15 atoms. It is a half-metal, with its gap in the minority spin."]}}